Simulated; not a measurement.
{"formula": "SrSiN2", "space_group": "Pna2_1", "property": "Bader charges", "method": {"name": "r²SCAN, with Bader's analysis of the density", "program": "our DFT code", "known_error": "In our tests on over 100 crystals, our DFT code's and VASP's mean charges of an element differed by 0.01 e in the median, and by about 0.3 e at most, in perchlorates, where our DFT code's match a calculation with all the electrons."}, "notes": ["A Bader charge is not an oxidation state: in a salt it's usually smaller, and in an alloy it also counts how the atoms share the space.", "Our own script averages the atoms' charges, and gives any maximum of the density on a bond between two like atoms of a non-metal or metalloid to those atoms.", "The remaining notes are on the crystal's structure and ground state.", "The gap in r²SCAN is typically 20 to 30% too narrow, by our tests."], "values": {"mean_charges_e": {"Sr": 1.49, "Si": 3.16, "N": -2.33}, "mean_basin_volumes_Å3": {"Sr": 17.1, "Si": 3.3, "N": 16.9}}, "structure": {"cell": {"a": 5.407, "b": 7.449, "c": 5.39}, "sites": [["Sr", "4a", 0.0815, 0.1176, 0], ["Si", "4a", 0.0522, 0.6266, 0.0177], ["N", "4a", 0.0031, 0.444, 0.8214], ["N", "4a", 0.1385, 0.1875, 0.4717]], "relaxed_in": "r²SCAN", "starting_structure": "a guess, made by putting other elements into another crystal's structure, and relaxing or resizing it with learned potentials"}, "ground_state": {"method": "r²SCAN", "program": "our DFT code", "energy_above_hull_meV_per_atom": 68, "magnetic_order": "none"}, "notes_on_the_results": {"notes": ["The remaining notes are on the crystal's structure and ground state.", "The crystal lies 68 meV per atom above another structure of this formula, a measured one (COD 4343851) in space group P2_1/c."]}, "run_times": {"this_property": ["Our DFT code, r²SCAN single point with Bader charges (16 atoms, 200 k-points): 21 s on 4 vCPUs (AMD EPYC)."]}}